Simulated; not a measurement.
{"formula": "La5YSe6", "space_group": "C2/m", "property": "electric field gradients and quadrupole couplings", "method": {"name": "r²SCAN+rVV10", "program": "dft", "known_error": "In our tests on 74 crystals, 83 quadrupole couplings of various elements lay typically 10% from the measured ones, and within 25% four times in five, though small ones can be far off."}, "notes": ["The gradients are for atoms at rest. Vzz is the tensor's principal value of largest size. A coupling is the size of eQVzz/h, for the isotope's tabulated quadrupole moment Q (Stone, IAEA, INDC(NDS)-0833, 2021). A site's number counts its element's sites in the structure's order."], "caution": "Some of these results are doubtful; see the notes after them.", "structure": {"cell": {"a": 7.381, "b": 12.789, "c": 7.373, "beta": 109.56}, "sites": [["La", "2a", 0, 0, 0], ["La", "4g", 0, 0.3287, 0], ["La", "4h", 0, 0.1661, 0.5], ["Y", "2d", 0, 0.5, 0.5], ["Se", "4i", 0.2606, 0, 0.7463], ["Se", "8j", 0.2411, 0.3389, 0.7413]], "relaxed_in": "r²SCAN+rVV10", "starting_structure": "a calculated one from the Alexandria database"}, "values": {"sites": {"La1": {"Vzz_1e21_V_per_m2": 4.27, "asymmetry": 0.31, "Vzz_axis": "towards a neighbouring Se", "isotope": "139La", "quadrupole_coupling_size_MHz": 21.3, "highest_NQR_line_MHz": 4.51}, "La2": {"Vzz_1e21_V_per_m2": -2.21, "asymmetry": 0.1, "Vzz_axis": "towards a neighbouring Se", "isotope": "139La", "quadrupole_coupling_size_MHz": 11.0, "highest_NQR_line_MHz": 2.36}, "La3": {"Vzz_1e21_V_per_m2": 0.78, "asymmetry": 0.38, "Vzz_axis": "at 52° to its shortest bond (to Se)", "isotope": "139La", "quadrupole_coupling_size_MHz": 3.88, "highest_NQR_line_MHz": 0.819}, "Y": {"Vzz_1e21_V_per_m2": 0.59, "asymmetry": 0.02}, "Se1": {"Vzz_1e21_V_per_m2": 2.69, "asymmetry": 0.22}, "Se2": {"Vzz_1e21_V_per_m2": 2.58, "asymmetry": 0.13}}}, "ground_state": {"method": "r²SCAN+rVV10", "program": "dft", "energy_above_hull_meV_per_atom": 6, "magnetic_order": "none"}, "notes_on_the_results": {"notes": ["At Y, Se1 and Se2, a coarser mesh of k-points may change the gradient by up to a quarter, or by 0.04 × 10²¹ V/m² where it is small."]}, "run_times": {"this_property": ["r²SCAN+rVV10 single point with electric field gradients, 2 runs (12 atoms): 18 s (288 k-points) and 28 s (576 k-points) on 16 vCPUs (AMD EPYC)."]}}